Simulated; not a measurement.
{"formula": "Ca2Ta2O7", "space_group": "Fd-3m", "property": "a calculation that gave no result", "of": {"calculation": "a search for hops in a learned potential", "settings": {"ion": "O", "by": "vacancy"}}, "method": {"name": "a search for hops in a learned potential, for the crystal as relaxed in r²SCAN", "program": "UPET 0.3.1, and the DFT code"}, "notes": ["The remaining notes are on the crystal's structure and ground state.", "A real form can lie above another if it is made at high pressure or temperature. DFT can also misrank two forms, as r²SCAN puts rutile above anatase, and hcp Co above bcc.", "The gap in r²SCAN is typically 20 to 30% too narrow, by our tests."], "structure": {"origin_choice": 2, "cell": {"a": 10.432}, "sites": [["Ca", "16c", 0, 0, 0], ["Ta", "16d", 0.5, 0.5, 0.5], ["O", "8a", 0.125, 0.125, 0.125], ["O", "48f", 0.4326, 0.125, 0.125]], "relaxed_in": "r²SCAN", "starting_structure": "a measured one from the Crystallography Open Database"}, "ground_state": {"method": "r²SCAN", "program": "dft", "energy_above_hull_meV_per_atom": 15, "magnetic_order": "none"}, "notes_on_the_results": {"notes": ["No barrier is given for O by vacancies, since the search in the learned potential failed to reach the saddle of a hop that may decide the barrier, and a second search, in PET-OMat, gave no sound path either. So DFT had no sound path to calculate. The search ran in the learned potential PET-MAD, in a supercell of 88 atoms that repeats every 10.4 Å, with the crystal's lattice held. The vacancy and its saddles were then relaxed again in a cell of 176 atoms (14.8 Å), whose energies are given. The potential has no notion of charge. The vacancy is lowest at O1. It is 1.36 eV higher at O2. Energies are counted from the vacancy's lowest form. The vacancy's lowest hops are one from O2 to O2, of 2.84 Å along ⟨110⟩, with its saddle at 1.83 eV; one from O1 to O2, of 3.21 Å along ⟨100⟩, at 1.94 eV (3.06 in the smaller cell); one from O2 to O2, of 2.74 Å, at 2.37 eV; one from O1 to O2, of 3.74 Å, at 3.80 eV. Of 5 candidate hops, 4 were followed to a saddle. As the potential relaxes them, without DFT, the hops that it followed to a saddle cross the crystal in all three directions at 1.94 eV, which fails a check and may be far off. That figure doesn't count as a value. Halfway along, and roughly relaxed by the potential in the smaller cell, one hop whose saddle wasn't reached lies at 3.71 eV. The search broke down there, so that is no result. Its band had its highest image at 30.25 eV when given up, which is no result either. The search was then repeated with PET-OMat as the potential. As the potential relaxes them, without DFT, the hops that it followed to a saddle cross the crystal in all three directions at 2.86 eV, which is at best an upper limit. That figure doesn't count as a value. Halfway along, and roughly relaxed by the potential in the smaller cell, one hop whose saddle wasn't reached lies at 3.84 eV. The search broke down there, so that is no result. Its band had its highest image at 20.62 eV when given up, which is no result either. Every barrier, place, length and energy here, but the perfect crystal's, comes from structures that the learned potential relaxed and DFT didn't. Fixed settings of the search for hops, unless a run says otherwise: BFGS relaxes the defect's forms to 0.015 eV/Å or for 150 steps, whichever comes first. Each hop is first relaxed halfway along, in up to 5 of the roomiest ways past the atoms in between. Only hops that may bear on a barrier, and a few more, get a band, by one of those ways. Another way gets one only if its middle lies below that band's top, so a lower way can be missed. A band starts with 5 to 9 images between its ends, and has springs of 1 eV/Å² and the improved tangent. FIRE moves it to 0.3 eV/Å or for 25 steps, and then, with its top image climbing and looser limits for the others, to 0.04 eV/Å or for 80 steps. A band that passes a resting place is split there. A top image that hasn't settled is then moved on its own, by BFGS. A hop is given up if its ends relax to other places, if over 0.12 eV/Å is left on its top image, or if an atom jumps over 2.2 Å between images. In a larger cell BFGS relaxes each form and saddle to 0.01 eV/Å or for 110 steps, with a saddle kept from moving along its band. Any band still running 120 minutes into the search is stopped, and so is any relaxation at 180 minutes. Within one search, any second potential only recalculates the energies, with no atom moved, and its figures aren't given here.", "The remaining notes are on the crystal's structure and ground state.", "The crystal lies 15 meV per atom above another structure of this formula, one built by analogy with a form of Ca₂Nb₂O₇, in space group P2_1."]}, "run_times": {"this_calculation": ["The learned potential PET-MAD, relaxations and nudged elastic bands for a vacancy's hops, then single points of the smaller cell in PET-OMat (87 atoms, at least 4 paths, minima and saddles relaxed again with 175 atoms): 17 min on 16 vCPUs (AMD EPYC).", "The learned potential PET-OMat, relaxations and nudged elastic bands for a vacancy's hops, then single points of the smaller cell in PET-MAD (87 atoms, at least 4 paths, minima and saddles relaxed again with 175 atoms): 18 min on 16 vCPUs (AMD EPYC).", "Together these used 9.2 vCPU-hours."]}}